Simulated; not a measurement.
{"formula": "YMg2Zn4", "space_group": "Immm", "property": "orbital make-up of the electronic states", "method": {"name": "r²SCAN, with Löwdin's projections of the states", "program": "our DFT code", "known_error": "In our tests on 61 crystals, our DFT code and VASP agreed within 0.05 eV on a centre and 1 point on a share nine times in ten, but another choice of orbitals often changes a share by 10 to 60% of itself, and typically moves a centre by 0.1 eV, or by 0.3 for an early metal's d and 0.7 for a metal's p."}, "notes": ["Our DFT code projects the states on free atoms' orbitals, made orthogonal by Löwdin's method, and our own script averages over energy, so counts and shares are approximate.", "A shell's centre is the mean energy of the middle 80% of its filled states, over all its element's atoms, and its marks are the means around their 10% and 90% points. Its count includes its share of the bonds, so a formally empty shell has one too.", "In our tests against measurement (in arXiv:1505.05245 and arXiv:2007.11150), r²SCAN put the d states of Zn and Cd 1.6 to 3.2 eV too high.", "Energies are from the Fermi level, and states are counted down to −17 eV. A shell may have gaps between its marks, so its centre is a mean and needn't be a level. Weight in a distant band can pull a mark far out, and the centre too.", "Densities of states are of both spins, and are converged to about 5%, except beside narrow peaks and in dips. Those at the Fermi level are averaged over about 0.1 eV, so beside a steep edge they take in its tail.", "The d shell of Y is wide enough to take in part of the neighbours' states, so its weight in the filled states and at the Fermi level can be too high."], "caution": "Some of these results are doubtful; see the notes after them.", "structure": {"cell": {"a": 3.452, "b": 4.371, "c": 17.672}, "sites": [["Y", "2a", 0, 0, 0], ["Mg", "4j", 0.5, 0, 0.3026], ["Zn", "4i", 0, 0, 0.4282], ["Zn", "4j", 0.5, 0, 0.144]], "relaxed_in": "r²SCAN", "starting_structure": "a calculated one from the Alexandria database"}, "values": {"filled_shells": {"Y 4d": {"electrons_per_atom": 2.8, "centre_eV": -2.08, "lower_mark_eV": -5.9, "upper_mark_eV": -0.3}, "Zn 3d": {"electrons_per_atom": 10.0, "centre_eV": -7.48, "lower_mark_eV": -7.9, "upper_mark_eV": -7.1}}, "states_at_the_fermi_level_per_eV_per_atom": 0.45, "mean_states_per_eV_per_atom_in_ranges_from_the_fermi_level": {"−1.5 to 0 eV": 0.44, "−0.3 to 0 eV": 0.4, "0 to 0.3 eV": 0.42, "0 to 1.5 eV": 0.38}, "shares_at_the_fermi_level_percent": {"Y 4d": 37, "Zn 3d": 1, "the rest": 62}, "states_at_the_fermi_level_per_eV_per_atom_of_its_element": {"Y 4d": 1.16, "Zn 3d": 0.009}}, "ground_state": {"method": "r²SCAN", "program": "our DFT code", "energy_above_hull_meV_per_atom": 45, "magnetic_order": "none"}, "notes_on_the_results": {"notes": ["Within 1.5 eV of the Fermi level the density of states, per eV and atom and averaged over about 0.1 eV, is highest (0.55) at −0.75 eV. Within 1.5 eV of the Fermi level it is lowest (0.32) at +1.45 eV.", "The rest of the states lies in shells that aren't named, such as most elements' outer s, or in no orbital, as between the atoms. At the Fermi level it is so large that the named shells are a poor description. Most metals' empty p shells aren't projected on, so their neighbours' counts and shares take in part of that weight."]}, "run_times": {"this_property": ["Our DFT code, r²SCAN single point with density of states (7 atoms, 11×11×11 k-mesh, 19×19×19 k-mesh for the density of states): 39 s on 16 vCPUs (AMD EPYC)."]}}